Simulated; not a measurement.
{"material": "amorphous Y₀.₇Al₀.₃O₁.₀₉N₀.₂₇ on monolayer WS₂", "family": "amorphous insulators on monolayer channels", "design": {"channel": "WS2", "host": "Y", "guest": "Al", "share": 0.3, "nitrogen": 0.2}, "what": "one periodic stack of amorphous Y₀.₇Al₀.₃O₁.₀₉N₀.₂₇ and monolayer WS₂, with two interfaces", "formula": "Al15W12Y35H8N14O58S24", "method": "A stack is periodic, with one perfect trigonal prismatic sheet of 12 formula units between the two faces of a film of the insulator. The film was melted and quenched alone by the learned potential PET-MAD, with every mass set to 25 u, and four hydrogens on each face, which extra anions balance (two H₂O in an oxide). Restraints kept it within 21 Å, the anions apart, and each hydrogen on an anion near its face. That potential, with D3's dispersion, laid the sheet on the film and set the stack's height. Then r²SCAN+rVV10 relaxed its atoms for up to about eight steps at Γ, and r²SCAN at one other k-point lined up the sheet and the film's middle by the potentials at their atoms. The insulator's edges are medians over 6 cells of the glass alone, which PET-MAD quenched and r²SCAN relaxed. They are from PBE0 with 1/ε∞ of exact exchange, in one snapshot of PET-MAD's zero-point and 300 K vibrations. The sheet is cut from the 2H crystal, as r²SCAN+rVV10 relaxes that. Its edges are the free sheet's in HSE06, each moved as spin–orbit coupling moves r²SCAN's. The code is our DFT code, but for the crystal, the spin–orbit shifts and the glass's ε∞, which are VASP's.", "check_against_measurements": {"summary": "This method failed its check, against 20 barriers for holes by photoemission on MoS₂ and WS₂ of one or more layers. A change of insulator was 1.31 eV off (root mean square), where 0.5 was allowed and predicting no change gives 1.28. The values were 1.0 eV off, and the worst, one each of TiO₂ and ZnO, 2.5 eV. Three changes of channel on silica were 0.95 eV off, against 0.57. Six conduction edges by internal photoemission were from 0.4 eV too low to 1.4 eV too high. These figures are from before hydrogen was tethered to the anions in the melt. The channel's gap, which the barrier for electrons subtracts, is unchecked, as are the density, the permittivity and the bonds.", "properties": {}}, "caveats": ["The barriers rest on the dipoles of the film's faces, which the potential and the assumed amount of hydrogen set, and the standard errors leave that out. The potential feels no long-range field, and nothing keeps a film unpolarised. So a stack's barriers are for the film's middle, between faces whose own can differ by 2 eV. An insulator that is grown on a sheet may meet it quite differently, and its screening of the sheet's gap isn't included.", "A stack has a gap if r²SCAN gives it over 0.3 eV at its one k-point. The others are averaged in, and the mean is unsound if they are the majority.", "By our own rule, a cell is partly crystallised if its cations' strongest Bragg peak is over half a perfect crystal's. Glassy ones have 0.15 to 0.4 of it, and some lie between.", "The hybrid's gaps of these glasses can miss those of real films by about 2 eV either way. Silica's is 9.9 eV against a measured 8.9 (Afanas'ev and Stesmans, 2000).", "The quick quench leaves defects in some films, such as molecules of water, or silicon with under four anions."], "against_photoemission": "This very pair wasn't compared. In the check's Y₂O₃ on monolayer WS₂, the barrier for holes is 1.40 eV below one group's measured value. Nitrogen moves the valence edge, and this design may miss by another amount.", "this_stack": {"electron_barrier_ev": 2.46, "hole_barrier_ev": -0.085, "r2scan_gap_at_one_k_point_ev": 0.896}, "mean_of_all_stacks": {"electron_barrier_ev": 2.818, "hole_barrier_ev": -0.444, "percent_with_a_gap": 75.0}, "partly_crystallised": false, "strongest_bragg_peak_of_the_cations": 0.294, "closest_pair_across_without_hydrogen": {"atoms": "S–O", "angstrom": 2.74}, "hydrogens_on_no_anion": 0, "oxygens_with_two_or_more_hydrogens": 0, "quench_ps": 13.8, "structure_from_learned_potential": {"lattice_angstrom": [[10.97, 0.0, 0.0], [-5.485, 9.5, 0.0], [0.0, 0.0, 25.539]], "sites_fractional": [["W", 0.1567, 0.6445, 0.0531], ["S", 0.8232, 0.3133, 0.9917], ["S", 0.8242, 0.3135, 0.1142], ["W", 0.3254, 0.9791, 0.0531], ["S", 0.9911, 0.6455, 0.9922], ["S", 0.9912, 0.6456, 0.115], ["W", 0.1591, 0.1473, 0.0523], ["S", 0.8273, 0.8119, 0.9924], ["S", 0.8249, 0.8141, 0.1146], ["W", 0.3245, 0.4797, 0.0527], ["S", 0.9915, 0.1464, 0.9909], ["S", 0.9925, 0.147, 0.1132], ["W", 0.4919, 0.8132, 0.0527], ["S", 0.1579, 0.4792, 0.9911], ["S", 0.1573, 0.4781, 0.1139], ["W", 0.4908, 0.313, 0.0535], ["S", 0.1577, 0.978, 0.9929], ["S", 0.1594, 0.9813, 0.1142], ["W", 0.6585, 0.6478, 0.0532], ["S", 0.3261, 0.3141, 0.9915], ["S", 0.3245, 0.3134, 0.114], ["W", 0.8257, 0.9797, 0.0526], ["S", 0.4911, 0.6467, 0.9915], ["S", 0.4911, 0.6471, 0.114], ["W", 0.6583, 0.1468, 0.0531], ["S", 0.324, 0.8118, 0.9921], ["S", 0.3242, 0.8118, 0.1134], ["W", 0.8245, 0.4802, 0.0535], ["S", 0.4917, 0.1466, 0.992], ["S", 0.4916, 0.1462, 0.1142], ["W", 0.9915, 0.8117, 0.054], ["S", 0.657, 0.4796, 0.9932], ["S", 0.6576, 0.4813, 0.1143], ["W", 0.9909, 0.3131, 0.0523], ["S", 0.6585, 0.9819, 0.992], ["S", 0.6593, 0.9799, 0.1136], ["O", 0.3776, 0.9168, 0.8748], ["O", 0.1322, 0.2601, 0.5049], ["Y", 0.6803, 0.6246, 0.7215], ["O", 0.1821, 0.9053, 0.7928], ["O", 0.2695, 0.6967, 0.5444], ["O", 0.1977, 0.4425, 0.6125], ["N", 0.4476, 0.0497, 0.3992], ["Y", 0.2324, 0.5911, 0.3754], ["O", 0.31, 0.7826, 0.3252], ["Y", 0.7056, 0.5003, 0.4562], ["Y", 0.6279, 0.1833, 0.2292], ["O", 0.537, 0.5287, 0.4147], ["Y", 0.843, 0.3814, 0.6627], ["Al", 0.9013, 0.3835, 0.4115], ["Y", 0.0178, 0.7791, 0.4259], ["Y", 0.4736, 0.7116, 0.8547], ["O", 0.3994, 0.3179, 0.7671], ["Y", 0.1127, 0.4392, 0.5318], ["Y", 0.4444, 0.3354, 0.8524], ["O", 0.6265, 0.0012, 0.6948], ["N", 0.9335, 0.2361, 0.6821], ["O", 0.492, 0.9458, 0.2183], ["Al", 0.3661, 0.4476, 0.6279], ["Y", 0.8477, 0.1475, 0.3216], ["Y", 0.7841, 0.3118, 0.8306], ["Y", 0.1664, 0.9301, 0.8786], ["Y", 0.6754, 0.7894, 0.4265], ["O", 0.6179, 0.0743, 0.3059], ["O", 0.8331, 0.7517, 0.3794], ["Y", 0.53, 0.2838, 0.5628], ["N", 0.8375, 0.1651, 0.2265], ["Y", 0.8083, 0.9883, 0.6514], ["Y", 0.2546, 0.0641, 0.6436], ["O", 0.9607, 0.4145, 0.7728], ["O", 0.7956, 0.7328, 0.6426], ["Al", 0.9501, 0.243, 0.7525], ["O", 0.4621, 0.664, 0.3478], ["O", 0.4927, 0.2293, 0.309], ["Al", 0.3286, 0.7244, 0.4768], ["N", 0.801, 0.1199, 0.7963], ["O", 0.592, 0.637, 0.7988], ["Y", 0.0321, 0.1641, 0.4252], ["O", 0.0672, 0.9218, 0.6889], ["O", 0.086, 0.8428, 0.5961], ["O", 0.5206, 0.8542, 0.7836], ["O", 0.994, 0.6804, 0.8627], ["N", 0.5208, 0.8398, 0.4756], ["Al", 0.2961, 0.887, 0.3742], ["O", 0.8225, 0.3673, 0.2787], ["O", 0.9835, 0.6221, 0.6684], ["O", 0.4793, 0.5872, 0.6732], ["Y", 0.4103, 0.9823, 0.7895], ["Y", 0.0098, 0.9545, 0.7651], ["N", 0.2993, 0.1145, 0.5539], ["Y", 0.6646, 0.6743, 0.57], ["O", 0.0316, 0.3624, 0.3776], ["O", 0.7344, 0.2557, 0.3836], ["Al", 0.0892, 0.2685, 0.6431], ["O", 0.928, 0.3779, 0.5823], ["O", 0.2706, 0.5417, 0.4593], ["O", 0.0759, 0.9845, 0.4622], ["Al", 0.9682, 0.7707, 0.6496], ["N", 0.2571, 0.274, 0.6668], ["Y", 0.262, 0.164, 0.3388], ["O", 0.2492, 0.6565, 0.8143], ["Al", 0.5693, 0.1632, 0.3512], ["N", 0.5573, 0.2095, 0.8077], ["O", 0.3722, 0.3846, 0.3057], ["Y", 0.5228, 0.8484, 0.2913], ["O", 0.6922, 0.4656, 0.8739], ["O", 0.1614, 0.9328, 0.3622], ["Y", 0.1566, 0.4367, 0.8346], ["O", 0.0846, 0.194, 0.772], ["Y", 0.0747, 0.671, 0.7666], ["O", 0.4292, 0.1102, 0.7092], ["Al", 0.5301, 0.0693, 0.6653], ["O", 0.8822, 0.7124, 0.7696], ["O", 0.9558, 0.7354, 0.2774], ["O", 0.6331, 0.5325, 0.3061], ["O", 0.7461, 0.9179, 0.2945], ["O", 0.3919, 0.9448, 0.6248], ["O", 0.6319, 0.2294, 0.6335], ["O", 0.0459, 0.1187, 0.3332], ["O", 0.0071, 0.1033, 0.6092], ["N", 0.8047, 0.0246, 0.4091], ["O", 0.9059, 0.329, 0.477], ["N", 0.2213, 0.7588, 0.4293], ["Al", 0.2524, 0.3073, 0.7368], ["O", 0.2863, 0.1466, 0.8818], ["Y", 0.3818, 0.6627, 0.7328], ["Y", 0.1982, 0.7267, 0.6219], ["O", 0.251, 0.7396, 0.7066], ["O", 0.9522, 0.2979, 0.8773], ["Y", 0.3281, 0.0931, 0.4623], ["O", 0.5582, 0.333, 0.2137], ["N", 0.4662, 0.4664, 0.5668], ["O", 0.6659, 0.8691, 0.5895], ["Y", 0.9202, 0.8864, 0.3134], ["O", 0.238, 0.4532, 0.7529], ["N", 0.8956, 0.5436, 0.4069], ["Y", 0.5206, 0.9223, 0.5567], ["O", 0.7461, 0.4447, 0.5344], ["Y", 0.8792, 0.0687, 0.871], ["Al", 0.5279, 0.2748, 0.7457], ["Al", 0.5148, 0.3769, 0.2718], ["O", 0.6743, 0.419, 0.7162], ["O", 0.2703, 0.235, 0.4155], ["Y", 0.6476, 0.0726, 0.4459], ["Y", 0.3678, 0.4044, 0.4796], ["O", 0.3537, 0.4808, 0.8689], ["O", 0.7862, 0.8944, 0.731], ["Al", 0.4992, 0.5275, 0.3472], ["Y", 0.0788, 0.0366, 0.5425], ["Al", 0.797, 0.3124, 0.533], ["O", 0.9728, 0.9361, 0.8515], ["Y", 0.8398, 0.56, 0.3207], ["O", 0.5023, 0.3052, 0.4765], ["O", 0.7574, 0.7077, 0.491], ["Al", 0.6872, 0.9696, 0.7567], ["N", 0.6347, 0.1415, 0.5276], ["Y", 0.7884, 0.7049, 0.8483], ["N", 0.6935, 0.8413, 0.8845], ["H", 0.8905, 0.3998, 0.2507], ["H", 0.4265, 0.8968, 0.1903], ["H", 0.9222, 0.2413, 0.2069], ["H", 0.8225, 0.074, 0.2102], ["H", 0.6884, 0.8349, 0.9243], ["H", 0.9937, 0.6248, 0.892], ["H", 0.4433, 0.9928, 0.8969], ["H", 0.7056, 0.4679, 0.9115]]}, "structure_after_r2scan": {"lattice_angstrom": [[10.97, 0.0, 0.0], [-5.485, 9.5, 0.0], [0.0, 0.0, 25.539]], "sites_fractional": [["W", 0.1252, 0.6287, 0.0585], ["S", 0.7915, 0.2974, 0.9961], ["S", 0.7926, 0.2979, 0.1192], ["W", 0.2934, 0.9631, 0.0574], ["S", 0.9585, 0.6277, 0.9978], ["S", 0.9583, 0.6296, 0.1202], ["W", 0.1278, 0.1318, 0.0562], ["S", 0.795, 0.7953, 0.996], ["S", 0.7929, 0.7977, 0.1189], ["W", 0.2927, 0.4635, 0.0576], ["S", 0.9595, 0.1312, 0.9945], ["S", 0.9607, 0.1295, 0.1174], ["W", 0.4596, 0.7977, 0.0576], ["S", 0.1263, 0.464, 0.996], ["S", 0.1252, 0.4615, 0.1193], ["W", 0.459, 0.2977, 0.0576], ["S", 0.1262, 0.9623, 0.996], ["S", 0.127, 0.9653, 0.1185], ["W", 0.6263, 0.6312, 0.0571], ["S", 0.2943, 0.2995, 0.9954], ["S", 0.2924, 0.2965, 0.1191], ["W", 0.7934, 0.9634, 0.0564], ["S", 0.4591, 0.6313, 0.9958], ["S", 0.4599, 0.6311, 0.119], ["W", 0.6262, 0.1305, 0.0579], ["S", 0.2909, 0.7945, 0.9964], ["S", 0.2924, 0.7964, 0.119], ["W", 0.7908, 0.4633, 0.0582], ["S", 0.4601, 0.1308, 0.9961], ["S", 0.4586, 0.1305, 0.1189], ["W", 0.9597, 0.7962, 0.0581], ["S", 0.625, 0.4636, 0.996], ["S", 0.6246, 0.4656, 0.1189], ["W", 0.959, 0.2968, 0.057], ["S", 0.625, 0.9649, 0.996], ["S", 0.6288, 0.9635, 0.1185], ["O", 0.3789, 0.9258, 0.8775], ["O", 0.133, 0.2576, 0.5044], ["Y", 0.6929, 0.6208, 0.7241], ["O", 0.1913, 0.9158, 0.7936], ["O", 0.2856, 0.6986, 0.5441], ["O", 0.213, 0.4335, 0.6079], ["N", 0.4513, 0.0453, 0.3993], ["Y", 0.2357, 0.5883, 0.3765], ["O", 0.3115, 0.7776, 0.3254], ["Y", 0.7092, 0.4907, 0.4522], ["Y", 0.6241, 0.1801, 0.2331], ["O", 0.5422, 0.5244, 0.4142], ["Y", 0.8601, 0.3832, 0.6611], ["Al", 0.908, 0.3854, 0.4097], ["Y", 0.0173, 0.7767, 0.4253], ["Y", 0.4873, 0.7225, 0.8493], ["O", 0.4141, 0.3291, 0.7681], ["Y", 0.1234, 0.4432, 0.53], ["Y", 0.4559, 0.35, 0.8536], ["O", 0.6358, 0.9972, 0.6852], ["N", 0.9478, 0.2334, 0.6758], ["O", 0.4811, 0.943, 0.2207], ["Al", 0.3853, 0.4511, 0.6256], ["Y", 0.8516, 0.1464, 0.323], ["Y", 0.7866, 0.3299, 0.8166], ["Y", 0.1783, 0.9557, 0.8775], ["Y", 0.6838, 0.7891, 0.4243], ["O", 0.6227, 0.0729, 0.3077], ["O", 0.8393, 0.7517, 0.3743], ["Y", 0.5355, 0.2743, 0.5603], ["N", 0.8324, 0.1616, 0.2251], ["Y", 0.8231, 0.9825, 0.6478], ["Y", 0.2565, 0.0698, 0.6407], ["O", 0.9805, 0.4276, 0.7617], ["O", 0.8048, 0.7302, 0.6458], ["Al", 0.9637, 0.2519, 0.7459], ["O", 0.4718, 0.6664, 0.349], ["O", 0.5004, 0.228, 0.3079], ["Al", 0.3406, 0.7279, 0.4761], ["N", 0.8064, 0.1362, 0.7869], ["O", 0.6069, 0.649, 0.799], ["Y", 0.0381, 0.1628, 0.4238], ["O", 0.0924, 0.9008, 0.6919], ["O", 0.0806, 0.8418, 0.5917], ["O", 0.5346, 0.8639, 0.7785], ["O", 0.9937, 0.7315, 0.8883], ["N", 0.5325, 0.8429, 0.4745], ["Al", 0.299, 0.8831, 0.3745], ["O", 0.8221, 0.3685, 0.2779], ["O", 0.9945, 0.6222, 0.6658], ["O", 0.4968, 0.5886, 0.6721], ["Y", 0.4152, 0.9803, 0.7906], ["Y", 0.0233, 0.9629, 0.7615], ["N", 0.3003, 0.1164, 0.5509], ["Y", 0.6951, 0.6636, 0.5663], ["O", 0.0367, 0.3605, 0.3768], ["O", 0.7375, 0.2574, 0.3851], ["Al", 0.1099, 0.2668, 0.642], ["O", 0.9421, 0.3913, 0.5809], ["O", 0.283, 0.5435, 0.459], ["O", 0.0775, 0.9855, 0.4597], ["Al", 0.9771, 0.769, 0.6481], ["N", 0.2793, 0.2815, 0.6677], ["Y", 0.2665, 0.1618, 0.3379], ["O", 0.2589, 0.6778, 0.8074], ["Al", 0.5734, 0.1621, 0.3525], ["N", 0.5532, 0.2055, 0.8126], ["O", 0.3767, 0.3839, 0.3061], ["Y", 0.5269, 0.8473, 0.2928], ["O", 0.7066, 0.4851, 0.8704], ["O", 0.1672, 0.9322, 0.3618], ["Y", 0.1644, 0.4573, 0.828], ["O", 0.0975, 0.2083, 0.7696], ["Y", 0.0928, 0.6898, 0.7524], ["O", 0.4402, 0.1093, 0.7104], ["Al", 0.5397, 0.0767, 0.6625], ["O", 0.8962, 0.7194, 0.7715], ["O", 0.9579, 0.7417, 0.2707], ["O", 0.6371, 0.531, 0.305], ["O", 0.7503, 0.9193, 0.2913], ["O", 0.4057, 0.9591, 0.6189], ["O", 0.6408, 0.2453, 0.6359], ["O", 0.0526, 0.1207, 0.3314], ["O", 0.0414, 0.0885, 0.618], ["N", 0.8091, 0.0256, 0.4065], ["O", 0.9155, 0.339, 0.4761], ["N", 0.226, 0.7579, 0.4306], ["Al", 0.2701, 0.3208, 0.7365], ["O", 0.2987, 0.1724, 0.8909], ["Y", 0.402, 0.6758, 0.7258], ["Y", 0.2109, 0.7445, 0.6153], ["O", 0.2695, 0.7475, 0.6976], ["O", 0.9533, 0.3184, 0.8689], ["Y", 0.3269, 0.0868, 0.4603], ["O", 0.5516, 0.3256, 0.2128], ["N", 0.4859, 0.4679, 0.5648], ["O", 0.7032, 0.8681, 0.5809], ["Y", 0.9261, 0.8908, 0.3097], ["O", 0.2618, 0.4704, 0.7505], ["N", 0.9036, 0.5456, 0.4026], ["Y", 0.5453, 0.9184, 0.5568], ["O", 0.7516, 0.4477, 0.5333], ["Y", 0.885, 0.0914, 0.8614], ["Al", 0.5315, 0.2703, 0.7487], ["Al", 0.5175, 0.3758, 0.2719], ["O", 0.6967, 0.4156, 0.73], ["O", 0.2752, 0.2343, 0.4144], ["Y", 0.6542, 0.0731, 0.4466], ["Y", 0.3743, 0.399, 0.4799], ["O", 0.3584, 0.4958, 0.866], ["O", 0.801, 0.9027, 0.7296], ["Al", 0.505, 0.5271, 0.3469], ["Y", 0.0795, 0.0361, 0.5399], ["Al", 0.8092, 0.3193, 0.5326], ["O", 0.9841, 0.9611, 0.8459], ["Y", 0.8491, 0.5691, 0.3173], ["O", 0.5082, 0.2964, 0.4743], ["O", 0.7756, 0.7044, 0.485], ["Al", 0.698, 0.9796, 0.7494], ["N", 0.6528, 0.1412, 0.5304], ["Y", 0.8047, 0.7286, 0.8494], ["N", 0.7024, 0.8642, 0.8836], ["H", 0.8924, 0.3946, 0.2509], ["H", 0.3873, 0.8962, 0.2065], ["H", 0.9213, 0.2349, 0.2065], ["H", 0.822, 0.0673, 0.2145], ["H", 0.7024, 0.8718, 0.9235], ["H", 0.9947, 0.6532, 0.9047], ["H", 0.4514, 0.0074, 0.8956], ["H", 0.7357, 0.48, 0.9057]]}, "definitions": "The barrier for holes is the channel's valence edge less the insulator's, and that for electrons is the insulator's conduction edge less the channel's. By our own rule, the glass's valence edge passes over one filled level for every 20 anions, which in oxides usually puts it 0.2 to 0.7 eV under the highest, and with nitrogen can put it further. Its conduction edge passes over up to as many empty levels that are spread over fewer than ten atoms.", "run_times": ["r²SCAN and HSE06 on the channel in our DFT code, 2 runs (3 to 12 atoms): 22 to 28 s each on 16 vCPUs (AMD EPYC, Intel Xeon).", "melt, quench and vibrations of the glass with PET-MAD, 6 runs (104 atoms): 1,314 to 2,002 s each on 4 vCPUs (AMD EPYC, Intel Xeon).", "r²SCAN relaxation of the glass in our DFT code, 6 runs (104 atoms): 103 to 409 s each on 16 vCPUs (AMD EPYC, Intel Xeon).", "levels of the glass in our DFT code, once with HSE06 and twice with dielectric-dependent PBE0, 6 runs (104 atoms): 169 to 601 s each on 16 vCPUs (AMD EPYC, Intel Xeon).", "melt and quench of the film with PET-MAD, 16 runs (130 atoms): 887 to 4,078 s each on 4 vCPUs (AMD EPYC, Intel Xeon).", "relaxation of the sheet on the film with PET-MAD and D3, 16 runs (166 atoms): 434 to 767 s each on 4 vCPUs (AMD EPYC).", "r²SCAN+rVV10 relaxation of the stack in our DFT code, 16 runs (166 atoms): 81 to 273 s each on 16 vCPUs (AMD EPYC, Intel Xeon)."]}